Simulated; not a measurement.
{"formula": "PtCuAu6", "space_group": "P4/mmm", "property": "orbital make-up of the electronic states", "method": {"name": "r²SCAN, with Löwdin's projections of the states", "program": "our DFT code", "known_error": "In our tests on 61 crystals, our DFT code and VASP agreed within 0.05 eV on a centre and 1 point on a share nine times in ten, but another choice of orbitals often changes a share by 10 to 60% of itself, and typically moves a centre by 0.1 eV, or by 0.3 for an early metal's d and 0.7 for a metal's p."}, "notes": ["Our DFT code projects the states on free atoms' orbitals, made orthogonal by Löwdin's method, and our own script averages over energy, so counts and shares are approximate.", "A shell's centre is the mean energy of the middle 80% of its filled states, over all its element's atoms, and its marks are the means around their 10% and 90% points. Its count includes its share of the bonds, so a formally empty shell has one too.", "Energies are from the Fermi level, and states are counted down to −12 eV. A shell may have gaps between its marks, so its centre is a mean and needn't be a level. Weight in a distant band can pull a mark far out, and the centre too.", "Densities of states are of both spins, and are converged to about 5%, except beside narrow peaks and in dips. Those at the Fermi level are averaged over about 0.1 eV, so beside a steep edge they take in its tail.", "These states are calculated without spin–orbit coupling, which would split Au 5d and Pt 5d."], "caution": "Some of these results are doubtful; see the notes after them.", "structure": {"cell": {"a": 5.718, "c": 4.05}, "sites": [["Pt", "1a", 0, 0, 0], ["Cu", "1c", 0.5, 0.5, 0], ["Au", "2f", 0, 0.5, 0], ["Au", "4k", 0.2545, 0.2545, 0.5]], "relaxed_in": "r²SCAN", "starting_structure": "a calculated one from the Alexandria database"}, "values": {"filled_shells": {"Pt 5d": {"electrons_per_atom": 9.2, "centre_eV": -2.37, "lower_mark_eV": -5.5, "upper_mark_eV": -0.9}, "Cu 3d": {"electrons_per_atom": 9.8, "centre_eV": -2.22, "lower_mark_eV": -3.9, "upper_mark_eV": -1.6}, "Au 5d": {"electrons_per_atom": 9.7, "centre_eV": -4.31, "lower_mark_eV": -6.3, "upper_mark_eV": -1.9}}, "states_at_the_fermi_level_per_eV_per_atom": 0.29, "mean_states_per_eV_per_atom_in_ranges_from_the_fermi_level": {"−1.5 to 0 eV": 0.75, "−0.3 to 0 eV": 0.35, "0 to 0.3 eV": 0.24, "0 to 1.5 eV": 0.26}, "shares_at_the_fermi_level_percent": {"Au 5d": 30, "Pt 5d": 11, "Cu 3d": 3, "the rest": 56}, "states_at_the_fermi_level_per_eV_per_atom_of_its_element": {"Pt 5d": 0.27, "Cu 3d": 0.064, "Au 5d": 0.12}}, "ground_state": {"method": "r²SCAN", "program": "our DFT code", "energy_above_hull_meV_per_atom": 49, "magnetic_order": "none"}, "notes_on_the_results": {"notes": ["Within 1.5 eV of the Fermi level the density of states, per eV and atom and averaged over about 0.1 eV, is highest (1.81) at −1.30 eV. It stays above half of that from −2.38 to −0.98 eV, which reaches beyond those 1.5 eV. Within 1.5 eV of the Fermi level it is lowest (0.22) at +0.25 eV.", "The rest of the states lies in shells that aren't named, such as most elements' outer s, or in no orbital, as between the atoms. At the Fermi level it is so large that the named shells are a poor description. Most metals' empty p shells aren't projected on, so their neighbours' counts and shares take in part of that weight."]}, "run_times": {"this_property": ["Our DFT code, r²SCAN single point with density of states (8 atoms, 324 k-points, 2,304-point k-mesh for the density of states): 17 s on 16 vCPUs (AMD EPYC)."]}}